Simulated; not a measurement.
{"property": "hyperfine couplings of a paramagnetic defect, as ESR and ENDOR would see them", "host": "β-Ga₂O₃", "formula": "Ga2O3", "defect": "Li on a site of Ga next to Si on a site of Ga", "symbol": "Li_Ga–Si_Ga", "charge": 1, "spin_S": "1", "lies_on": "site 1 of Ga's 2 kinds (4 O at a mean 1.84 Å in the crystal) and site 1 of Ga's 2 kinds (4 O at a mean 1.84 Å in the crystal)", "method": "Every coupling is calculated by DFT, and not measured, in the plane-wave PAW program VASP 6.6.1 (a patched build), with the tensors as in Szász, Hornos, Marsman and Gali (Phys. Rev. B 88, 075202). Each is under its method's name: the screened hybrid HSE06; DD-PBE0, an unscreened hybrid with a share of 1/ε∞ = 0.265 of exact exchange (with ε∞ from r²SCAN in our DFT code); the meta-GGA r²SCAN; or the GGA PBEsol. With less exact exchange a trapped carrier tends to spread further. The cell has 170 sites, on r²SCAN's lattice from our DFT code, with the Γ point alone, a cutoff of 435 eV and the PAW files Ga_d_GW, Li_sv_GW, O and Si_GW. The starting structure and the spin came from an earlier search over sites, shapes and spins, in r²SCAN and HSE06 in our DFT code. HSE06 relaxed it at that spin, aiming at forces under 0.05 eV/Å. Each method was then made self-consistent at that one structure and spin, from HSE06's orbitals. The contact term includes VASP's perturbative term for the core's polarisation at O, which VASP finds with a GGA's potential in every method. It leaves out the frozen core's polarisation at Ga and Si. No zero-field splitting is given, since this method can't give one for spins on heavier atoms or on separate anions. The calculation is scalar-relativistic, with no spin–orbit coupling, and so has no g shift and no orbital term. It has no vibrations either. Nuclear spins, moments and abundances are from EasySpin's table, after Stone (IAEA INDC(NDS)-0658 and 0650).", "lab_check": "For nuclei other than transition-metal guests' own, the method passed its check against 73 measured couplings of 45 centres: HSE06's median error in a coupling's size was 7%, with 65 within 30%. DD-PBE0's was 7%, r²SCAN's 10% and PBEsol's 19%. HSE06's median error in 16 measured quadrupole couplings' sizes was 8%, and 58 of 71 centres had the point group of their source's model. Signs weren't checked, and many of the measured values were read from abstracts or from others' tables. Another 8 measured centres have no finished calculation.", "known_error": "In tests in HSE06 on a few centres, the largest coupling of the atom with the most spin changed by up to 7% in a cell twice as large (5 centres, in SiC, AlN, Si₃N₄ and HfO₂), by up to 3% with a higher cutoff and finer grids (9 centres), and by under 1% when relaxed further (10). In the first two of those tests, weaker couplings changed by up to 11% and 6%. All of those were at the Γ point. For five more centres in smaller cells of InGaZnO₄, In₂O₃ and ZnO, three of them at a mean-value point, the higher cutoff and finer grids changed none by over 4%. In narrower gaps the spin reaches further, and the errors are larger: for Se⁺ in Si, in PBEsol, 512 sites on a mesh changed the nearest Si's coupling by about 20%, and a weaker one by over a factor of two. Each PAW file was tested on a few small radicals or free ions, against all-electron X2C in PySCF in the same functional, with the coupling's operator by our own code. Each isotope below has VASP's error in a for the worst test with s-like spin, and for the worst with pure p or d spin, whose a comes from polarisation alone, where there was such a test. Those errors are percentages of the all-electron HSE06 value, and a positive one lies on the side away from zero. With p or d spin, much of r²SCAN's and PBEsol's difference from HSE06 in a is this error in the core's treatment, so b and the atoms' spins compare the functionals more fairly. The field gradients weren't tested in that way. Quadrupole couplings of B, Zn, Ga, Ge and In may be somewhat off. Searching 61 defects again, with three times the random moves, found a lower state at 7 of their 183 stable charges (4%).", "definitions": "Couplings are for H = S·A·I, with the state's whole spin S, and include the sign of the isotope's magnetic moment. The isotropic part a is the contact term. The axial part b is half of the dipolar principal value of largest size, so an axial tensor has a + 2b along its axis and a − b across it. At g = 2, 28.0 MHz splits a line by 1 mT. Vzz is the electric field gradient's principal value of largest size, and η is |Vxx − Vyy|/|Vzz|. In the methods other than HSE06, b and Vzz are from the principal values whose axes lie nearest to HSE06's. An atom's spin is the net spin, in electrons, of all the space that is nearer to it than to any other atom, so a vacancy's is shared among its neighbours. The parts by angular momentum are those within its PAW sphere, which misses much of a diffuse orbital and can take in some of a neighbour's. Places are in Å from the defect's middle. They and the axes are in the Cartesian frame of the primitive cell below. A small v is a vacancy.", "notes": ["The quadrupole coupling of Li may be somewhat too large. "], "structure_in_HSE06": {"in_words": "One Li lies on a 4-fold site of Ga, with 4 O at 1.84 to 1.97 Å. One Si lies on a 4-fold site of Ga, with 4 O at 1.61 to 1.67 Å. Those two atoms are 2.89 Å apart.", "atoms_as_element_x_y_z_spin": ["Li -0.04 1.44 0.10 0.00", "Si 0.04 -1.44 -0.10 0.00", "O 0.96 -0.15 0.19 0.00", "O -0.40 -1.46 -1.71 0.00", "O 0.90 -2.85 0.14 0.00", "O -1.22 -1.48 0.99 0.00", "O -1.42 1.59 1.32 0.00", "O 0.97 3.09 0.33 0.83", "O -0.36 1.59 -1.84 0.93"]}, "spin_on_all_atoms_by_element": {"HSE06": {"Ga": -0.04, "Li": 0.0, "O": 2.04, "Si": 0.0}, "DD-PBE0": {"Ga": -0.04, "Li": 0.0, "O": 2.04, "Si": 0.0}, "r²SCAN": {"Ga": -0.04, "Li": -0.01, "O": 2.05, "Si": 0.0}, "PBEsol": {"Ga": -0.03, "Li": -0.01, "O": 2.04, "Si": 0.0}}, "isotopes": {"⁷Li": {"I": "3/2", "γ/2π_MHz/T": 16.548, "Q_barn": -0.04, "natural_abundance_percent": 92.41, "tests_on_radicals": {"with s-like spin": {"all_electron_a_in_HSE06_MHz": 385, "VASP's_error_percent": {"HSE06": -5, "r²SCAN": -7, "PBEsol": -4}}}}, "²⁹Si": {"I": "1/2", "γ/2π_MHz/T": -8.465, "natural_abundance_percent": 4.6832, "tests_on_radicals": {"with s-like spin": {"all_electron_a_in_HSE06_MHz": -416, "VASP's_error_percent": {"HSE06": 1, "r²SCAN": -5, "PBEsol": 2}}, "with pure p spin": {"all_electron_a_in_HSE06_MHz": -145, "VASP's_error_percent": {"HSE06": 3, "r²SCAN": -15, "PBEsol": 8}}, "VASP's_error_in_b_in_HSE06_percent": -1}}, "¹⁷O": {"I": "5/2", "γ/2π_MHz/T": -5.774, "Q_barn": -0.0256, "natural_abundance_percent": 0.038, "tests_on_radicals": {"with s-like spin": {"all_electron_a_in_HSE06_MHz": -275, "VASP's_error_percent": {"HSE06": 3, "r²SCAN": 15, "PBEsol": 6}}, "with pure p spin": {"all_electron_a_in_HSE06_MHz": -58.8, "VASP's_error_percent": {"HSE06": 5, "r²SCAN": 69, "PBEsol": 19}}, "VASP's_error_in_b_in_HSE06_percent": 2}}, "⁶⁹Ga": {"I": "3/2", "γ/2π_MHz/T": 10.248, "Q_barn": 0.171, "natural_abundance_percent": 60.108, "tests_on_radicals": {"with s-like spin": {"all_electron_a_in_HSE06_MHz": 1783, "VASP's_error_percent": {"HSE06": -1, "r²SCAN": -3, "PBEsol": 0}}, "with pure p spin": {"all_electron_a_in_HSE06_MHz": -310, "VASP's_error_percent": {"HSE06": 22, "r²SCAN": 31, "PBEsol": 5}}, "VASP's_error_in_b_in_HSE06_percent": -2}}}, "about_the_shells": "No symmetry was imposed on the runs. The approximate point group has those of the crystal's operations that keep the nearby atoms within 0.07 Å (0.2 Å in a flexible network, if its bonds match), and the main spins and their couplings within 15%, in HSE06 or on a mesh if one was run. Spins and tensors are averaged over it, since the supercell and its k-point often have less symmetry than the defect. Where they split like nuclei by more than that, the group found is too low. A shell is the nuclei of one element that lie about as far from the defect's middle and whose principal values match within about 5% of the largest, by symmetry or by chance. Its values are their mean, and its place, neighbours and axis are those of one of them. Only the defect's own atoms, those with the most spin and the most strongly coupled are given, and none that lies nearly as close to the defect's image in the next cell. The values are for one frozen structure, whose spin can be gathered on fewer atoms than ESR finds. A real centre that hops or tunnels between like distortions shows their average, and one on another of the host's sites may differ.", "approximate_point_group": "C1", "shells": [{"nucleus": "⁷Li", "count": 1, "role": "the defect's own", "place_Å": "-0.04 1.44 0.10", "from_the_nearest_atom_with_the_most_spin_Å": 1.97, "neighbours": "4 O at 1.84 to 1.97 Å", "spin_on_each_atom": {"HSE06": -0.004, "DD-PBE0": -0.004, "r²SCAN": -0.007, "PBEsol": -0.005}, "spin_in_its_sphere_in_HSE06": {"s": -0.001, "p": -0.002}, "isotropic_a_MHz": {"HSE06": -2.84, "DD-PBE0": -2.89, "PBEsol": -2.29}, "axial_b_MHz": {"HSE06": -1.53, "DD-PBE0": -1.54, "r²SCAN": -1.4, "PBEsol": -1.18}, "principal_values_in_HSE06_MHz": [-5.89, -1.88, -0.76], "axis_of_b_in_HSE06": "0.84 -0.54 -0.10", "quadrupole_coupling_eQVzz/h_MHz": {"HSE06": -0.14, "DD-PBE0": -0.14, "r²SCAN": -0.14, "PBEsol": -0.12}}, {"nucleus": "²⁹Si", "count": 1, "role": "the defect's own", "place_Å": "0.04 -1.44 -0.10", "from_the_nearest_atom_with_the_most_spin_Å": 3.52, "neighbours": "4 O at 1.61 to 1.67 Å", "spin_on_each_atom": {"HSE06": 0.0, "DD-PBE0": 0.0, "r²SCAN": 0.0, "PBEsol": 0.0}, "isotropic_a_MHz": {"HSE06": 0.11, "DD-PBE0": 0.11, "r²SCAN": 0.18, "PBEsol": 0.21}, "axial_b_MHz": {"HSE06": -0.19, "DD-PBE0": -0.19, "r²SCAN": -0.18, "PBEsol": -0.15}, "principal_values_in_HSE06_MHz": [0.33, -0.28, 0.27], "axis_of_b_in_HSE06": "-0.03 0.93 -0.36"}, {"nucleus": "¹⁷O", "count": 1, "role": "the one with the most spin in HSE06", "place_Å": "-0.36 1.59 -1.84", "neighbours": "1 Li at 1.97 Å and 2 Ga at 2.00 to 2.03 Å", "spin_on_each_atom": {"HSE06": 0.929, "DD-PBE0": 0.934, "r²SCAN": 0.874, "PBEsol": 0.718}, "spin_in_its_sphere_in_HSE06": {"s": 0.013, "p": 0.729}, "isotropic_a_MHz": {"HSE06": -24.6, "DD-PBE0": -25.3, "r²SCAN": -50.9, "PBEsol": -12.8}, "core's_part_of_a_in_HSE06_MHz": 57.9, "axial_b_MHz": {"HSE06": -67.4, "DD-PBE0": -67.7, "r²SCAN": -63.9, "PBEsol": -50.2}, "principal_values_in_HSE06_MHz": [-159, 43.6, 42.1], "axis_of_b_in_HSE06": "1.00 0.02 0.04", "quadrupole_coupling_eQVzz/h_MHz": {"HSE06": -14.8, "DD-PBE0": -14.9, "r²SCAN": -13.7, "PBEsol": -9.63}, "η_in_HSE06": 0.21}, {"nucleus": "¹⁷O", "count": 1, "place_Å": "0.97 3.09 0.33", "from_the_nearest_atom_with_the_most_spin_Å": 2.95, "neighbours": "2 Ga at 1.90 to 2.01 Å and 1 Li at 1.95 Å", "spin_on_each_atom": {"HSE06": 0.832, "DD-PBE0": 0.842, "r²SCAN": 0.756, "PBEsol": 0.638}, "spin_in_its_sphere_in_HSE06": {"s": 0.013, "p": 0.674}, "isotropic_a_MHz": {"HSE06": -30.0, "DD-PBE0": -30.6, "r²SCAN": -51.3, "PBEsol": -15.7}, "core's_part_of_a_in_HSE06_MHz": 54.3, "axial_b_MHz": {"HSE06": -63.3, "DD-PBE0": -64.0, "r²SCAN": -58.0, "PBEsol": -47.2}, "principal_values_in_HSE06_MHz": [-157, 33.6, 33.0], "axis_of_b_in_HSE06": "-0.23 0.05 0.97", "quadrupole_coupling_eQVzz/h_MHz": {"HSE06": -12.4, "DD-PBE0": -12.7, "r²SCAN": -10.7, "PBEsol": -7.65}, "η_in_HSE06": 0.49}, {"nucleus": "⁶⁹Ga", "count": 1, "place_Å": "-0.06 4.63 -0.09", "from_the_nearest_atom_with_the_most_spin_Å": 3.52, "neighbours": "4 O at 1.82 to 1.90 Å", "spin_on_each_atom": {"HSE06": -0.006, "DD-PBE0": -0.006, "r²SCAN": -0.007, "PBEsol": -0.004}, "spin_in_its_sphere_in_HSE06": {"s": -0.005, "p": -0.01, "d": 0.005}, "isotropic_a_MHz": {"HSE06": -40.0, "DD-PBE0": -39.9, "r²SCAN": -40.7, "PBEsol": -36.3}, "axial_b_MHz": {"HSE06": 0.69, "DD-PBE0": 0.7, "r²SCAN": 0.74, "PBEsol": 0.72}, "principal_values_in_HSE06_MHz": [-41.2, -40.3, -38.7], "axis_of_b_in_HSE06": "-0.18 0.15 0.97", "quadrupole_coupling_eQVzz/h_MHz": {"HSE06": -24.3, "DD-PBE0": -24.5, "r²SCAN": -22.5, "PBEsol": -20.9}, "η_in_HSE06": 0.87}, {"nucleus": "¹⁷O", "count": 1, "place_Å": "0.45 3.12 2.78", "from_the_nearest_atom_with_the_most_spin_Å": 4.93, "neighbours": "3 Ga at 1.85 to 2.00 Å", "spin_on_each_atom": {"HSE06": 0.127, "DD-PBE0": 0.12, "r²SCAN": 0.161, "PBEsol": 0.191}, "spin_in_its_sphere_in_HSE06": {"s": 0.005, "p": 0.113}, "isotropic_a_MHz": {"HSE06": -16.1, "DD-PBE0": -16.2, "r²SCAN": -19.2, "PBEsol": -11.9}, "core's_part_of_a_in_HSE06_MHz": 9.48, "axial_b_MHz": {"HSE06": -11.2, "DD-PBE0": -10.7, "r²SCAN": -13.8, "PBEsol": -15.4}, "principal_values_in_HSE06_MHz": [-38.6, -4.89, -4.83], "axis_of_b_in_HSE06": "-0.23 0.00 0.97", "quadrupole_coupling_eQVzz/h_MHz": {"HSE06": 3.5, "DD-PBE0": 3.62, "r²SCAN": 2.77, "PBEsol": 2.37}, "η_in_HSE06": 0.02}, {"nucleus": "⁶⁹Ga", "count": 1, "place_Å": "-0.09 0.02 -3.05", "from_the_nearest_atom_with_the_most_spin_Å": 2.0, "neighbours": "6 O at 1.91 to 2.09 Å", "spin_on_each_atom": {"HSE06": -0.007, "DD-PBE0": -0.007, "r²SCAN": -0.008, "PBEsol": -0.006}, "spin_in_its_sphere_in_HSE06": {"s": -0.004, "p": -0.007}, "isotropic_a_MHz": {"HSE06": -37.6, "DD-PBE0": -37.2, "r²SCAN": -39.5, "PBEsol": -41.8}, "axial_b_MHz": {"HSE06": -0.34, "DD-PBE0": -0.35, "r²SCAN": -0.44, "PBEsol": -0.25}, "principal_values_in_HSE06_MHz": [-38.2, -37.4, -37.1], "axis_of_b_in_HSE06": "-0.42 0.57 0.71", "quadrupole_coupling_eQVzz/h_MHz": {"HSE06": -18.6, "DD-PBE0": -18.8, "r²SCAN": -17.3, "PBEsol": -15.5}, "η_in_HSE06": 0.94}, {"nucleus": "⁶⁹Ga", "count": 1, "place_Å": "-0.11 3.16 -3.10", "from_the_nearest_atom_with_the_most_spin_Å": 2.03, "neighbours": "6 O at 1.93 to 2.07 Å", "spin_on_each_atom": {"HSE06": -0.007, "DD-PBE0": -0.007, "r²SCAN": -0.008, "PBEsol": -0.007}, "spin_in_its_sphere_in_HSE06": {"s": -0.004, "p": -0.007}, "isotropic_a_MHz": {"HSE06": -31.4, "DD-PBE0": -31.1, "r²SCAN": -33.1, "PBEsol": -35.7}, "axial_b_MHz": {"HSE06": -0.41, "DD-PBE0": -0.41, "r²SCAN": -0.54, "PBEsol": -0.47}, "principal_values_in_HSE06_MHz": [-32.2, -31.2, -30.8], "axis_of_b_in_HSE06": "0.41 0.72 -0.56", "quadrupole_coupling_eQVzz/h_MHz": {"HSE06": 13.7, "DD-PBE0": 13.8, "r²SCAN": 12.5, "PBEsol": 11.3}, "η_in_HSE06": 0.64}], "agreement_between_methods": {"about": "Each is against HSE06. The overlap is 1 − Σ|s − s′|/Σ(|s| + |s′|) over all atoms, and is 1 where their spins are the same. The counts and the mean are over the shells above that have a principal value of 5 MHz or more in HSE06, and the mean is of the changes' sizes, in the principal value whose axis lies nearest to that of HSE06's largest. DD-PBE0 has nearly HSE06's share of exact exchange in this host, so their agreement is little test.", "DD-PBE0": {"overlap_of_the_atoms'_spins": 0.99, "shells_with_the_same_sign_of_a": "7 of 7", "same_strongest_shell": true, "mean_change_in_the_largest_principal_value_percent": 1}, "r²SCAN": {"overlap_of_the_atoms'_spins": 0.93, "shells_with_the_same_sign_of_a": "6 of 6", "same_strongest_shell": true, "mean_change_in_the_largest_principal_value_percent": 9}, "PBEsol": {"overlap_of_the_atoms'_spins": 0.8, "shells_with_the_same_sign_of_a": "7 of 7", "same_strongest_shell": true, "mean_change_in_the_largest_principal_value_percent": 18}}, "host_crystal": {"space_group": "C2/m", "primitive_cell_Å": ["0.0000 3.0398 0.0000", "-1.3888 0.0000 5.6410", "6.1283 -1.5199 0.0022"], "supercell_matrix": [[-2, -2, -1], [-4, 1, 0], [1, -1, -2]], "nearest_image_Å": 12.6}, "run_times": ["a rough start in PBEsol or PBEsol+U, an HSE06 relaxation, and the couplings in HSE06 and then in the three other methods, in VASP (170 atoms): 6,756 s on 32 vCPUs (Intel Xeon)."]}